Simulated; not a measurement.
{"formula": "Sr2Zn2As3", "space_group": "C2/m", "property": "point defect", "of": {"defect": "N on As's site", "site": ["As", "4i", 0.109, 0, 0.9563]}, "method": {"name": "r²SCAN supercell at one k-point, searched from several starting structures in PBEsol, corrected for its size, and set against HSE06's band edges", "program": "VASP 6.6.1, with our DFT code for the band edges and the permittivity, and pydefect 0.10.1 for the correction", "known_error": "This sort of defect wasn't checked systematically, but donors' levels deeper than 0.1 eV were 0.4 eV from measured ones on average, and anion vacancies' 0.6 eV; formation energies were 0.5 eV off for Schottky and Frenkel pairs, nearly all in halides, and a like calculation of neutral oxygen vacancies was 0.8 eV off."}, "notes": ["Charges from +2 to −2 were calculated, in a supercell of 56 atoms whose images lie 10.4 Å apart. There, at one mean-value k-point, away from Γ, VASP relaxed 19 defect structures with PBEsol, and then, with r²SCAN, the best at each charge that the defect held. A relaxation stops, often at its first step in the second functional, once it is predicted to gain under 4 meV more in the first or 8 meV in the second, and that gain is counted. One that runs out of steps may have up to 50 meV left. The size correction (after Kumagai and Oba) uses a static permittivity of 16.5 to 18.8 by axis, from our DFT code's perturbation theory with r²SCAN. That functional gives this crystal a direct gap of only 0.40 eV, so the permittivity is a rough one, from a coarse k-mesh that avoids the points of high symmetry. Of three sites it is on the one that is lowest at a charge of 0, by 0.08 and 0.44 eV in PBEsol. Its other charges were started only there, and on another site its levels may differ.", "N₂ is taken as no richer than at 1000 K and 1 bar, and all else is at 0 K.", "An electron that might trap itself beside it wasn't sought. Only the nearest neighbours are listed, so longer bonds may be left out."], "caution": "Some of these results are doubtful; see the notes after them.", "structure": {"cell": {"a": 16.28, "b": 4.28, "c": 11.967, "beta": 126.31}, "sites": [["Sr", "4i", 0.1069, 0, 0.4505], ["Sr", "4i", 0.2337, 0, 0.8369], ["Zn", "4i", 0.0879, 0, 0.1493], ["Zn", "4i", 0.4618, 0, 0.187], ["As", "4i", 0.109, 0, 0.9563], ["As", "4i", 0.3498, 0, 0.7059], ["As", "4i", 0.4252, 0, 0.3751]], "relaxed_in": "r²SCAN", "starting_structure": "a measured one from the Crystallography Open Database"}, "values": {"host_band_gap_eV": 0.65, "stable_charges": [0], "transition_levels": [], "formation_energy_with_fermi_level_at_valence_band_top_eV": {"0": 2.62}, "formation_energy_with_fermi_level_in_mid_gap_eV": 2.62, "growth_for_these_energies": {"favours_the_defect": "most", "chemical_potentials_from_elements_at_0_K_eV": {"N": -1.03, "As": -0.34}, "in_equilibrium_with": ["N₂ gas at 1000 K and 1 bar", "solid Sr₂ZnAs₂ (structure by analogy)", "solid SrZn₂As₂ from the Materials Project"]}}, "ground_state": {"method": "r²SCAN", "program": "our DFT code", "energy_above_hull_meV_per_atom": 0, "magnetic_order": "none"}, "notes_on_the_results": {"notes": ["Aligned by the mean electrostatic potential, HSE06's valence-band top lies 0.21 eV below r²SCAN's, and its conduction-band bottom 0.11 eV above r²SCAN's, whose gap is 0.33 eV with the supercell's settings. Unless it is said below, a deep level stays put while those edges move, so its depth changes by that edge's shift.", "The defect is neutral at every Fermi level, with no level in the gap.", "At a charge of 0, it has 3 Zn at 2.10 Å, where As had 4 Zn at 2.53 to 2.66 Å (of which 1 Zn is now 3.15 Å away).", "With the Fermi level at the valence-band top, the formation energy is 5.08 eV at a charge of +2 and 5.05 eV at +1. By these runs those charges are never stable, and in a larger cell the defect may not keep them.", "The remaining notes are on the crystal's structure and ground state.", "In r²SCAN, a gap as narrow as this crystal's is often half the real one, or less."]}, "run_times": {"this_property": ["Our DFT code, r²SCAN single point (14 atoms, 36 k-points): 15 s on 4 vCPUs (AMD EPYC).", "Our DFT code, HSE06 single point with band energies (14 atoms, 54 k-points, bands at 6 k-points): 5.1 min on 16 vCPUs (AMD EPYC).", "Our DFT code, r²SCAN single point with band energies (14 atoms, 81 k-points, bands at 4 k-points): 19 s on 4 vCPUs (AMD EPYC).", "Our DFT code, r²SCAN DFPT permittivity and Born charges with their ground state (14 atoms, 30 k-points): 3.9 min on 16 vCPUs (AMD EPYC).", "Our DFT code, r²SCAN DFPT Γ-point phonons with their ground state (14 atoms, 30 k-points): 14 min on 16 vCPUs (AMD EPYC).", "pydefect, finite-size charge corrections, 15 runs: 2 to 3 s each on 4 vCPUs (Intel Xeon), summing to 32 s.", "Its runs, timed or not, include those on the perfect crystal, and any on an element, but not those behind its hull of competing phases."]}}